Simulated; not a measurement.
{"formula": "Cs2RbPaF8", "space_group": "I-4m2", "property": "spin–orbit splittings at the band edges", "method": {"name": "r²SCAN with spin–orbit coupling", "program": "dft", "known_error": "In our tests on 11 semiconductors with no atom heavier than tellurium, r²SCAN's split-off energies were typically 5% under the measured ones (in Carrier and Wei, arXiv:cond-mat/0403409), while its gaps are usually too narrow, and its spin splittings have had only one test against measurement (Sakano et al., arXiv:1205.3005)."}, "notes": ["The bands, and so the gap, were made self-consistent with spin–orbit coupling, with no atom moved.", "Coordinates of k are in the reciprocal axes of the conventional cell.", "The remaining notes are on the crystal's structure and ground state.", "Few compounds of Pa have been made, so a missing competing phase is likelier than usual.", "Where empty 5f levels set the gap, that in r²SCAN can be far narrower than a hybrid functional's, and we haven't tested it against measurement.", "With spin–orbit coupling a gap in r²SCAN is usually too narrow, so it needn't be nearer the real one than the gap without."], "structure": {"cell": {"a": 6.458, "c": 12.291}, "sites": [["Cs", "2a", 0, 0, 0], ["Cs", "2c", 0, 0.5, 0.25], ["Rb", "2b", 0, 0, 0.5], ["Pa", "2d", 0, 0.5, 0.75], ["F", "16j", 0.1955, 0.2992, 0.6457]], "relaxed_in": "r²SCAN", "starting_structure": "a calculated one from the Alexandria database"}, "values": {"r²SCAN_gap_without_the_coupling_eV": 5.08, "r²SCAN_gap_with_the_coupling_eV": 4.85, "valence_top_at": "near k = (0.5, 0.5, 0.33)", "conduction_bottom_at": "zone-boundary point k = (0.5, 0, 0.5)", "valence_spin_splitting_meV": 2, "valence_spin_splitting_coefficient_α_eV_Å": "under 0.05", "conduction_spin_splitting_meV": 0, "conduction_spin_splitting_coefficient_α_eV_Å": "under 0.05"}, "ground_state": {"method": "r²SCAN", "program": "dft", "energy_above_hull_meV_per_atom": 7, "magnetic_order": "none"}, "notes_on_the_results": {"notes": ["Without the coupling, neither edge is a threefold level that lies clear of the other bands, so no split-off energy is given.", "Spins at the valence edge: the band's two branches lie 1.8 meV apart. The edge lies 0.170 Å⁻¹ from the zone-boundary point k = (0.5, 0.5, 0), where time reversal makes them meet, and under 1 meV higher than the band there. Near that point they have no splitting that is linear in k, or one with a coefficient under 0.05 eV Å. The fit gives about 0.013, which is too small to be resolved here.", "Spins at the conduction edge: the band's two branches lie within 1 meV of each other. Near the zone-boundary point k = (0.5, 0, 0.5) they have no splitting that is linear in k, or one with a coefficient under 0.05 eV Å. The fit gives about 0.005, which is too small to be resolved here."]}, "run_times": {"this_property": ["r²SCAN+SOC single point with band energies (12 atoms, 32 k-points, with a search for the band edges over many further k-points): 1.7 min on 16 vCPUs (Intel Xeon)."]}}